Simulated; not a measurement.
{"formula": "Cs3(BH4)(B12H12)", "space_group": "P23", "property": "second-order optical susceptibility", "method": {"name": "r²SCAN perturbation theory to third order, for the electrons at low frequency with the ions held", "program": "The DFT code, with our own scripts for the figures over directions", "known_error": "In our tests on 17 crystals with gaps over 1.5 eV in r²SCAN, a main entry was typically 15% from the one measured with infrared light and at worst 3 times it, in NaNO₂, and small entries were far rougher."}, "notes": ["The response has local fields but no excitons, and keeps r²SCAN's own gap, which is about 5.6 eV on its k-mesh, though a mesh can miss the band edges.", "d is half of χ⁽²⁾, in Voigt's notation with x, y and z along a, b and c. Symmetry, and Kleinman's at low frequency, gives the entries that aren't listed, and all change sign in the inverted crystal.", "A powder's d is Kurtz and Perry's root mean square over orientations, which ignores phase matching. The largest d is a size, without its sign.", "Miller's ratio is the powder's d over the cube of the mean linear susceptibility.", "The groups that contain hydrogen are held in one orientation here. In a real crystal such groups often turn or are disordered, which can average their share of the effect away.", "A direction in square brackets is a lattice vector's.", "The remaining notes are on the crystal's structure and ground state.", "The gap in r²SCAN is typically 20 to 30% too narrow, by our tests."], "caution": "Some of these results are doubtful; see the notes after them.", "structure": {"cell": {"a": 7.804}, "sites": [["Cs", "3c", 0, 0.5, 0.5], ["B", "1b", 0.5, 0.5, 0.5], ["B", "12j", 0, 0.1132, 0.184], ["H", "4e", 0.4089, 0.4089, 0.4089], ["H", "12j", 0, 0.1893, 0.3166]], "relaxed_in": "r²SCAN", "starting_structure": "a calculated one from the Materials Cloud three-dimensional crystals database, as copied in the data set Massive Atomic Diversity"}, "values": {"powder_d_pm_per_V": 0.02, "largest_d_with_pump_and_harmonic_polarised_alike_pm_per_V": 0.03, "light_polarised_for_that_d": "along [111]", "d_pm_per_V": {"d14": 0.02}, "refractive_index": 1.541, "miller_ratio_pm_per_V": 0.007}, "ground_state": {"method": "r²SCAN", "program": "dft", "energy_above_hull_meV_per_atom": 33, "magnetic_order": "none"}, "notes_on_the_results": {"notes": ["A vibration at Γ is imaginary, at 61i cm⁻¹, so in r²SCAN the crystal would distort, unless zero-point motion or heat holds it. The values are for the structure as it stands."]}, "run_times": {"this_property": ["r²SCAN DFPT Raman tensors and χ⁽²⁾ with their ground state (32 atoms, 2×2×2 k-mesh, 3×3×3 k-mesh for the density and further k-points of its own for the field's response): 40 s on 16 vCPUs (AMD EPYC)."]}}